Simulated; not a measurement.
{"formula": "Mn2Fe(CN)6", "space_group": "P-31m", "property": "electronic permittivity and Born charges", "method": {"name": "HSE06 perturbation theory, with the ions held, on the structure from r²SCAN, in its magnetic order", "program": "dft", "known_error": "In our tests of HSE06 on 15 magnetic insulators, beside four in which it gave no value or didn't finish, the electronic permittivity was typically 6% from the measured one, and no crystal's mean error was much over 10%, except in two compounds of Eu, whose values were 20 and 51% too high."}, "notes": ["The indices and the reflectance, at normal incidence, hold well below the gap and above the vibrations, and the polarisability is by Clausius and Mossotti's relation. A single permittivity is a mean over directions, and the single index and the reflectance follow from the mean electronic permittivity. The principal indices are listed lowest first, and the birefringence is their spread.", "Tensors have x along a and y in the plane of a and b, and a Born tensor is that of the atom at its site's listed position, with a row for each direction of the field.", "The structure's stability wasn't tested in HSE06.", "The remaining notes are on the crystal's structure and ground state.", "r²SCAN can choose the wrong magnetic order, or give one to a crystal that really has none."], "caution": "The crystal's structure or ground state is in some doubt; see the notes after the results.", "structure": {"cell": {"a": 5.982, "c": 6.433}, "sites": [["Mn", "2c", "1/3", "2/3", 0], ["Fe", "1b", 0, 0, 0.5], ["C", "6k", 0.2445, 0, 0.3215], ["N", "6k", 0.3826, 0, 0.1916]], "relaxed_in": "r²SCAN", "starting_structure": "a calculated one from the Open Quantum Materials Database"}, "values": {"electronic_permittivity": 3.55, "refractive_index": 1.88, "principal_refractive_indices": [1.832, 1.832, 1.981], "birefringence": 0.148, "reflectance_below_the_gap": 0.094, "electronic_polarisability_Å3_per_formula_unit": 21.8, "electronic_permittivity_tensor": [[3.36, 0, 0], [0, 3.36, 0], [0, 0, 3.92]], "born_charges_e": [{"site": "Mn", "mean": 2.68, "tensor": [[2.56, 0, 0], [0, 2.56, 0], [0, 0, 2.9]]}, {"site": "Fe", "mean": -2.87, "tensor": [[-2.72, 0, 0], [0, -2.72, 0], [0, 0, -3.17]]}, {"site": "C", "mean": 1.16, "tensor": [[1.63, 0, -1.11], [0, 0.4, 0], [-1.11, 0, 1.45]]}, {"site": "N", "mean": -1.58, "tensor": [[-1.74, 0, 1.3], [0, -1.09, 0], [1.06, 0, -1.89]]}]}, "ground_state": {"method": "r²SCAN", "program": "dft", "energy_above_hull_meV_per_atom": 191, "magnetic_order": "antiferromagnetic"}, "notes_on_the_results": {"notes": ["The remaining notes are on the crystal's structure and ground state.", "Without a U, the gap in r²SCAN of a compound with moments on an open d shell can be several times too narrow."]}, "run_times": {"this_property": ["HSE06 single point (30 atoms, 12 k-points, spin-polarised): 46 s on 16 vCPUs (AMD EPYC).", "HSE06 DFPT permittivity and Born charges with their ground state (30 atoms, 12 k-points, spin-polarised): 7.5 min on 32 vCPUs (AMD EPYC).", "Together these used 4.2 vCPU-hours."]}}